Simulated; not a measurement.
{"formula": "PuBr2Cl4", "space_group": "C2/m", "property": "refractive index and optical absorption", "method": {"name": "r²SCAN+rVV10 by independent particles, moved to HSE06's gap, without excitons, local fields, phonons or spin–orbit coupling", "program": "dft", "known_error": "In our test on PbTe, whose gap spin–orbit coupling nearly closes, this method falsely made it a solar cell of 28% efficiency."}, "notes": ["Spin–orbit coupling, which is left out, splits a partly filled f shell, and may change the gap and this spectrum markedly.", "The onsets share the error of HSE06's gap. We have no test on such magnets, and in our tests on four magnetic dioxides of actinides HSE06 missed the measured gap by 0.3 eV on average.", "Coordinates of k are in the reciprocal axes of the conventional cell.", "The remaining notes are on the crystal's structure and ground state.", "A partly filled 5f shell has several states in r²SCAN, and a calculation can end in one that is up to 0.1 eV per atom above the lowest, with another gap and another ranking of the magnetic orders.", "r²SCAN puts the filled 5f levels of plutonium too high and the empty ones too low, so the real gap may be much wider than r²SCAN's, as it was by 1.5 to 2 eV in our tests of three dioxides.", "With spin–orbit coupling a gap in r²SCAN+rVV10 is usually too narrow, so it needn't be nearer the real one than the gap without.", "r²SCAN+rVV10 can choose the wrong magnetic order, or give one to a crystal that really has none."], "caution": "Some of these results are doubtful; see the notes after them.", "structure": {"cell": {"a": 11.49, "b": 4.153, "c": 10.41, "beta": 120.34}, "sites": [["Pu", "2a", 0, 0, 0], ["Br", "4i", 0.0545, 0, 0.4319], ["Cl", "4i", 0.2026, 0, 0.2562], ["Cl", "4i", 0.3982, 0, 0.0751]], "relaxed_in": "r²SCAN+rVV10", "starting_structure": "a calculated one from the Alexandria database"}, "values": {"refractive_index_at_long_wavelengths": 2.17, "electronic_permittivity": 4.71, "refractive_index_at_589_nm": 1.94, "refractive_index_at_589_nm_by_polarisation": {"at 47° from c": 1.84, "along b": 1.89, "at 16° from a": 2.07}, "birefringence_at_long_wavelengths": 0.476, "birefringence_at_589_nm": 0.229, "abbe_number": null, "onset_of_direct_absorption_at_1_per_μm_eV": 1.11, "onset_above_band_gap_eV": 0.23, "onset_of_direct_absorption_at_10_per_μm_eV": 1.41, "direct_absorption_at_589_nm_per_μm": 0.09, "efficiency_of_an_ideal_solar_cell_0.5_μm_thick_by_direct_absorption_percent": 19.6}, "ground_state": {"method": "r²SCAN+rVV10", "program": "dft", "energy_above_hull_meV_per_atom": 74, "magnetic_order": "ferromagnetic", "kind_of_order_is_decided_in_this_method": false}, "notes_on_the_results": {"notes": ["Spin–orbit coupling takes much of r²SCAN+rVV10's gap, so this spectrum, which lacks it, may be far from the real one.", "Every transition is moved up by 0.79 eV, which makes the least direct gap 1.10 eV, as in HSE06. The band gap in HSE06 is 0.88 eV, and without phonons nothing is absorbed between the two.", "The transition across r²SCAN+rVV10's least direct gap, at the zone-boundary point k = (1, 0, −0.5), is forbidden or nearly so: its Kane energy 2|p|²/m is under 0.01 eV. No transition at that point up to 3.0 eV higher has a mean Kane energy of 1 eV.", "The polarisations' onsets lie close together: their spread, from where one reaches 1 per μm to where all do, is 0.03 eV.", "Up to 8 eV, the mean ε₂, smoothed by 0.1 eV, has peaks of 4.0 at 1.5 eV, 1.6 at 2.9 eV, 4.9 at 5.3 eV and 1.8 at 7.0 eV.", "Light of 589 nm lies above the direct gap, so the index there is the real part of a complex one, which we haven't tested and which can change fast with the wavelength. The mean index rises by 0.5163 from 656 to 486 nm, for an Abbe number of 1.8, which doesn't count, since the crystal absorbs at or near those wavelengths.", "Sunlight (AM1.5G) offers 52.1 mA/cm² above the band gap of 0.88 eV, of which a film 500 nm thick on a mirror, with no reflection at its front, absorbs 36.6 by direct transitions. With only the radiative loss of a perfect absorber with that gap, a film's efficiency would be 19.6%. That is as uncertain as the absorption near the edge.", "The shift exceeds the gap that it corrects, so the strength of the absorption near the edge is uncertain. Where that absorption is strong, the index is uncertain too, even at long wavelengths. In a magnet one shift for all transitions is crude, and those within an ion's own shell, which colour many such crystals, are missing. Local fields would lower the index and the absorption most for light polarised perpendicular to its chains. With Pu, spin–orbit coupling could lower the edge by anything from almost nothing to about 1.2 eV, and no value from this spectrum is corrected for that. If p, d or f levels of Pu form a band edge, spin–orbit coupling mixes them, which can brighten a weak or forbidden transition, though not one that parity forbids. r²SCAN+rVV10 misplaces the f levels of Pu, so the transitions from or to them are unreliable.", "The remaining notes are on the crystal's structure and ground state.", "The crystal's relaxation moved far from the starting structure.", "The ground state's moments on plutonium are the spins alone, without the orbital moments that spin–orbit coupling brings. The real moments on plutonium, and their order, may be quite different, or they may vanish.", "The magnetic order is undecided, since the lowest states are too close to rank with confidence."]}, "run_times": {"this_property": ["HSE06 single point with band energies, 2 runs (7 atoms, 30 k-points, bands at 6 k-points, spin-polarised): 2.5 to 4.4 min each on 16 vCPUs (Intel Xeon).", "PBEsol+U single point, 2 runs (7 atoms, 24 k-points, spin-polarised): 15 to 16 s each on 4 vCPUs (Intel Xeon).", "PBEsol+U search for the lowest filling of the orbitals (7 atoms, 24 k-points, spin-polarised, light settings): 34 s on 4 vCPUs (Intel Xeon).", "r²SCAN+rVV10 single point with independent-particle optics, 2 runs (7 atoms, 240 k-points, spin-polarised): 56 s (1 k-point for the optics, 22 empty bands) and 3.2 min (50 empty bands, k·p interpolation between the k-points) on 16 vCPUs (Intel Xeon).", "Together these used 3.0 vCPU-hours."]}}